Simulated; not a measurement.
{"material": "amorphous Be₀.₆Nd₀.₄O₁.₂ on InP", "family": "amorphous insulators on silicon, germanium and other cubic channels", "design": {"channel": "InP", "host": "Be", "guest": "Nd", "share": 0.4, "nitrogen": 0}, "what": "one periodic stack of amorphous Be₀.₆Nd₀.₄O₁.₂ and InP(001), with two interfaces", "formula": "Be45In48Nd30O102P40", "method": "A stack is periodic, with two abrupt interfaces on InP(001), and has no native oxide, interlayer, hydrogen or fixed charge. Both of the channel's faces end in In. The insulator has just enough extra anions to take the electrons of the faces' cut bonds. The insulator was melted and quenched between the faces by the learned potential PET-MAD, with every mass set to 25 u, under restraints that keep the channel whole, its back bonds free of anions, the anions apart and the film unpolarised. Then r²SCAN relaxed it for up to about eight steps at one k-point, with the channel's inner planes held, and lined up the two sides by the potentials at their atoms. The insulator's edges are medians over 6 cells of the glass alone, which PET-MAD quenched and r²SCAN relaxed. They are from PBE0 with 1/ε∞ of exact exchange, in one snapshot of PET-MAD's zero-point and 300 K vibrations. The channel's edges are HSE06's at r²SCAN's lattice, with the valence edge raised as spin–orbit coupling raises r²SCAN's. The code is our DFT code, but for the channel's lattice and spin–orbit shift and the glass's ε∞, which are VASP's.", "check_against_measurements": {"summary": "This method failed its check, against internal photoemission from one group on 12 channels and photoemission from seven groups on silicon. Between channels, a change in the insulator's conduction edge over the channel's valence edge was 0.68 eV off (root mean square), where 0.5 was allowed and predicting no change gives 0.70. A change of insulator was 0.69 eV off for electrons, against 0.64, and 0.87 for holes, against 0.92. Without silica, both were about twice as far off as predicting no change. Against internal photoemission, the conduction edges of insulators other than silica lay 0.5 eV too low on silicon, on average, and 0.5 eV too high on germanium. Barriers for holes were 0.7 eV too high on average, and Al₂O₃'s and HfO₂'s on silicon 0.9 to 2.3 eV too high. Nine of the alloy channels weren't compared, SiGe among them. The channel's gap, which the barrier for electrons subtracts, is unchecked, as are the density, the permittivity and the bonds.", "properties": {}}, "known_limit": "Where our DFT code holds a lanthanide's 4f shell in the core, it uses pslibrary's PAW files with an added f projector. That projector was set by agreement with VASP, so a repeat in VASP isn't wholly independent.", "caveats": ["The potential feels no long-range field, and it sets where the ions near the interface end up, and so the interface's dipole. Melting eight pairs again in r²SCAN moved their mean barriers by up to 0.7 eV, and the standard errors leave that out.", "A stack has a gap if r²SCAN gives it over 0.3 eV at its one k-point. The others are averaged in, and the mean is unsound if they are the majority.", "The learned potential treated Nd as La. DFT has Nd with its 4f shell in the core, so the edges leave out any 4f levels.", "By our own rule, a cell is partly crystallised if its cations' strongest Bragg peak is over half a perfect crystal's. Glassy ones have 0.15 to 0.4 of it, and some lie between.", "The hybrid's gaps of these glasses can miss those of real films by about 2 eV either way. Silica's is 9.9 eV against a measured 8.9 (Afanas'ev and Stesmans, 2000)."], "this_stack": {"electron_barrier_ev": 2.57, "hole_barrier_ev": 2.116, "r2scan_gap_at_one_k_point_ev": 1.85}, "mean_of_all_stacks": {"electron_barrier_ev": 2.689, "hole_barrier_ev": 1.997, "percent_with_a_gap": 100.0}, "partly_crystallised": false, "strongest_bragg_peak_of_the_cations": 0.091, "mean_atom_of_the_channel_faces": {"bonds_to_insulator_anions": 2.125, "bonds_to_insulator_cations": 0.125, "bonds_along_the_face": 0.0, "share_with_under_four_bonds": 0.0}, "largest_force_left_ev_angstrom": 0.568, "quench_ps": 14.1, "structure_from_learned_potential": {"lattice_angstrom": [[11.81, 0.0, 0.0], [0.0, 11.81, 0.0], [0.0, 0.0, 32.569]], "sites_fractional": [["In", 0.9859, 0.0054, 0.4557], ["In", 0.2707, 0.2454, 0.4383], ["In", 0.9964, 0.5094, 0.4545], ["In", 0.2759, 0.7785, 0.454], ["In", 0.5031, 0.0159, 0.4573], ["In", 0.7863, 0.2783, 0.4641], ["In", 0.4799, 0.4844, 0.4559], ["In", 0.7847, 0.7597, 0.4433], ["P", 0.127, 0.3817, 0.4094], ["P", 0.3951, 0.1179, 0.3993], ["P", 0.1262, 0.8847, 0.4117], ["P", 0.3783, 0.6303, 0.4104], ["P", 0.6316, 0.376, 0.415], ["P", 0.8735, 0.1391, 0.4102], ["P", 0.6273, 0.8801, 0.411], ["P", 0.8909, 0.6228, 0.4009], ["In", 0.0015, 0.2536, 0.3628], ["In", 0.2499, 0.0001, 0.3616], ["In", 0.0117, 0.76, 0.3613], ["In", 0.2522, 0.506, 0.3628], ["In", 0.5142, 0.2602, 0.3619], ["In", 0.7508, 0.0059, 0.3641], ["In", 0.5059, 0.7549, 0.3634], ["In", 0.7471, 0.4983, 0.3634], ["P", 0.125, 0.125, 0.3173], ["P", 0.375, 0.375, 0.3173], ["P", 0.125, 0.625, 0.3173], ["P", 0.375, 0.875, 0.3173], ["P", 0.625, 0.125, 0.3173], ["P", 0.875, 0.375, 0.3173], ["P", 0.625, 0.625, 0.3173], ["P", 0.875, 0.875, 0.3173], ["In", 0.0, 0.0, 0.272], ["In", 0.25, 0.25, 0.272], ["In", 0.0, 0.5, 0.272], ["In", 0.25, 0.75, 0.272], ["In", 0.5, 0.0, 0.272], ["In", 0.75, 0.25, 0.272], ["In", 0.5, 0.5, 0.272], ["In", 0.75, 0.75, 0.272], ["P", 0.125, 0.375, 0.2266], ["P", 0.375, 0.125, 0.2266], ["P", 0.125, 0.875, 0.2266], ["P", 0.375, 0.625, 0.2266], ["P", 0.625, 0.375, 0.2266], ["P", 0.875, 0.125, 0.2266], ["P", 0.625, 0.875, 0.2266], ["P", 0.875, 0.625, 0.2266], ["In", 0.0, 0.25, 0.1813], ["In", 0.25, 0.0, 0.1813], ["In", 0.0, 0.75, 0.1813], ["In", 0.25, 0.5, 0.1813], ["In", 0.5, 0.25, 0.1813], ["In", 0.75, 0.0, 0.1813], ["In", 0.5, 0.75, 0.1813], ["In", 0.75, 0.5, 0.1813], ["P", 0.125, 0.125, 0.136], ["P", 0.375, 0.375, 0.136], ["P", 0.125, 0.625, 0.136], ["P", 0.375, 0.875, 0.136], ["P", 0.625, 0.125, 0.136], ["P", 0.875, 0.375, 0.136], ["P", 0.625, 0.625, 0.136], ["P", 0.875, 0.875, 0.136], ["In", 0.0044, 0.0013, 0.0909], ["In", 0.2442, 0.2536, 0.0897], ["In", 0.9996, 0.5, 0.0911], ["In", 0.2518, 0.7484, 0.0919], ["In", 0.5101, 0.9924, 0.0909], ["In", 0.7525, 0.2482, 0.0898], ["In", 0.5078, 0.4937, 0.0922], ["In", 0.7529, 0.7483, 0.0903], ["P", 0.1258, 0.3884, 0.0429], ["P", 0.3792, 0.121, 0.0491], ["P", 0.1319, 0.8767, 0.0454], ["P", 0.3846, 0.6237, 0.0506], ["P", 0.6436, 0.3874, 0.0433], ["P", 0.8842, 0.1288, 0.0438], ["P", 0.6398, 0.8755, 0.0409], ["P", 0.8728, 0.6182, 0.0443], ["In", 0.9851, 0.2786, 0.9987], ["In", 0.3004, 0.9617, 0.006], ["In", 0.0081, 0.737, 0.0046], ["In", 0.2756, 0.5034, 0.001], ["In", 0.498, 0.2687, 0.0112], ["In", 0.8042, 0.9703, 0.9999], ["In", 0.5192, 0.7269, 0.0032], ["In", 0.7492, 0.5208, 0.9873], ["O", 0.6662, 0.5614, 0.5707], ["Nd", 0.7852, 0.5102, 0.7849], ["Nd", 0.2277, 0.6999, 0.8259], ["Be", 0.9639, 0.6476, 0.8247], ["O", 0.9235, 0.3412, 0.7669], ["O", 0.6022, 0.6123, 0.9655], ["O", 0.8444, 0.6942, 0.8347], ["Be", 0.0404, 0.2745, 0.6606], ["O", 0.3892, 0.8278, 0.9797], ["O", 0.0799, 0.8359, 0.7864], ["Nd", 0.5392, 0.412, 0.6439], ["Nd", 0.4385, 0.883, 0.5604], ["O", 0.5061, 0.222, 0.6377], ["Be", 0.2809, 0.3433, 0.5207], ["O", 0.0767, 0.9918, 0.6033], ["O", 0.4437, 0.7119, 0.5993], ["O", 0.2498, 0.4454, 0.5508], ["O", 0.9426, 0.1137, 0.7455], ["Nd", 0.0982, 0.4379, 0.75], ["O", 0.7095, 0.1135, 0.655], ["Be", 0.4348, 0.2557, 0.509], ["Be", 0.1664, 0.9011, 0.5777], ["O", 0.7184, 0.3398, 0.8269], ["O", 0.3645, 0.2644, 0.5495], ["O", 0.1534, 0.2959, 0.5134], ["O", 0.5257, 0.5701, 0.5085], ["Nd", 0.7533, 0.9003, 0.5341], ["O", 0.7391, 0.3366, 0.6675], ["Be", 0.5779, 0.162, 0.6737], ["O", 0.2965, 0.8919, 0.7922], ["Nd", 0.2541, 0.1264, 0.5978], ["O", 0.2194, 0.113, 0.4783], ["Be", 0.6844, 0.6903, 0.571], ["Be", 0.2697, 0.0984, 0.7771], ["O", 0.5178, 0.1798, 0.4878], ["Be", 0.4809, 0.2877, 0.8854], ["Nd", 0.5918, 0.0648, 0.916], ["Be", 0.8754, 0.2306, 0.7474], ["Be", 0.772, 0.7931, 0.8094], ["Be", 0.0497, 0.111, 0.7713], ["O", 0.9558, 0.8496, 0.8869], ["Be", 0.7161, 0.2253, 0.5613], ["Nd", 0.4325, 0.5053, 0.7637], ["O", 0.8788, 0.3876, 0.9663], ["Be", 0.7958, 0.2263, 0.6449], ["O", 0.1584, 0.0427, 0.7574], ["Nd", 0.2503, 0.6823, 0.6959], ["O", 0.0189, 0.6258, 0.5035], ["O", 0.7801, 0.6289, 0.7247], ["Nd", 0.3461, 0.9877, 0.8568], ["O", 0.2604, 0.0461, 0.6635], ["Nd", 0.5549, 0.747, 0.658], ["O", 0.6038, 0.5368, 0.8226], ["O", 0.5164, 0.0448, 0.6856], ["O", 0.2812, 0.7892, 0.9045], ["O", 0.2431, 0.9836, 0.5452], ["O", 0.5851, 0.7092, 0.873], ["O", 0.2321, 0.7108, 0.5095], ["Be", 0.1438, 0.1181, 0.8476], ["Nd", 0.3312, 0.2289, 0.6979], ["Be", 0.6835, 0.3173, 0.7122], ["O", 0.3757, 0.494, 0.6852], ["Be", 0.1277, 0.3962, 0.5433], ["O", 0.6604, 0.4436, 0.7327], ["O", 0.6324, 0.0163, 0.7806], ["O", 0.0972, 0.1914, 0.9606], ["O", 0.3021, 0.5862, 0.9452], ["O", 0.5861, 0.3688, 0.8845], ["O", 0.4686, 0.1621, 0.8717], ["O", 0.2583, 0.1388, 0.8209], ["O", 0.8187, 0.9872, 0.5947], ["Nd", 0.2798, 0.6402, 0.5772], ["Be", 0.2684, 0.0072, 0.5004], ["Nd", 0.9603, 0.7498, 0.7334], ["Nd", 0.9341, 0.2858, 0.8428], ["O", 0.0602, 0.5861, 0.6997], ["O", 0.952, 0.1338, 0.8997], ["O", 0.9718, 0.5906, 0.7818], ["O", 0.1489, 0.8469, 0.6825], ["O", 0.5508, 0.6451, 0.7292], ["Be", 0.0504, 0.3725, 0.6067], ["Be", 0.5459, 0.5282, 0.5545], ["Be", 0.7173, 0.0098, 0.6245], ["O", 0.0883, 0.7901, 0.5606], ["O", 0.3607, 0.9229, 0.4813], ["Be", 0.6528, 0.5683, 0.7123], ["O", 0.5882, 0.9936, 0.5156], ["O", 0.264, 0.8577, 0.6087], ["O", 0.3807, 0.8356, 0.6822], ["O", 0.1533, 0.2148, 0.8836], ["O", 0.9662, 0.4351, 0.8887], ["Be", 0.1215, 0.1736, 0.5015], ["Be", 0.6216, 0.662, 0.5104], ["O", 0.0203, 0.4111, 0.6505], ["O", 0.9307, 0.1914, 0.6566], ["O", 0.7414, 0.6612, 0.4929], ["O", 0.1317, 0.2487, 0.6955], ["O", 0.8357, 0.5789, 0.9338], ["Be", 0.2902, 0.4618, 0.6508], ["O", 0.4848, 0.8928, 0.9091], ["O", 0.6586, 0.7353, 0.7933], ["Nd", 0.7633, 0.0006, 0.722], ["Be", 0.0513, 0.4956, 0.8596], ["Be", 0.9024, 0.467, 0.9281], ["Nd", 0.7994, 0.7524, 0.9038], ["Nd", 0.0644, 0.041, 0.6838], ["O", 0.0372, 0.1368, 0.8167], ["O", 0.3835, 0.1157, 0.7558], ["Nd", 0.9466, 0.9466, 0.8294], ["O", 0.6051, 0.763, 0.5417], ["O", 0.6515, 0.5708, 0.6622], ["O", 0.7443, 0.1823, 0.5156], ["Be", 0.6119, 0.6634, 0.8295], ["O", 0.8768, 0.4154, 0.4872], ["O", 0.0967, 0.2504, 0.6082], ["O", 0.3577, 0.3545, 0.9878], ["O", 0.2586, 0.615, 0.7621], ["Be", 0.5138, 0.1579, 0.5979], ["O", 0.5952, 0.1839, 0.5645], ["Be", 0.0618, 0.1841, 0.9155], ["Nd", 0.0926, 0.9116, 0.9274], ["O", 0.9047, 0.849, 0.9716], ["O", 0.459, 0.4639, 0.5795], ["O", 0.6323, 0.8433, 0.7185], ["Be", 0.6392, 0.7355, 0.7462], ["Nd", 0.8402, 0.5065, 0.667], ["O", 0.1426, 0.988, 0.8634], ["Nd", 0.8735, 0.5535, 0.5463], ["O", 0.352, 0.5551, 0.8418], ["Be", 0.5148, 0.0006, 0.6412], ["O", 0.2933, 0.9972, 0.9411], ["Nd", 0.4566, 0.9318, 0.7418], ["Be", 0.3525, 0.3809, 0.58], ["Be", 0.2668, 0.901, 0.6567], ["Nd", 0.2813, 0.3384, 0.8339], ["O", 0.907, 0.8981, 0.6845], ["O", 0.8703, 0.8866, 0.4764], ["O", 0.8023, 0.7393, 0.5783], ["O", 0.4458, 0.0443, 0.6021], ["O", 0.9649, 0.6158, 0.6266], ["Be", 0.635, 0.9334, 0.8177], ["O", 0.7983, 0.2581, 0.5942], ["O", 0.5545, 0.2599, 0.7098], ["O", 0.7723, 0.0385, 0.9428], ["Be", 0.5909, 0.4103, 0.8346], ["O", 0.8424, 0.861, 0.7743], ["Nd", 0.9482, 0.1392, 0.5781], ["O", 0.097, 0.4123, 0.8261], ["Be", 0.0674, 0.5474, 0.6514], ["O", 0.3737, 0.354, 0.8978], ["O", 0.1233, 0.7298, 0.9573], ["O", 0.0115, 0.1079, 0.5072], ["O", 0.7452, 0.1947, 0.888], ["O", 0.4857, 0.3554, 0.811], ["Be", 0.6064, 0.131, 0.5201], ["O", 0.3686, 0.3511, 0.4807], ["O", 0.2838, 0.3606, 0.7591], ["Nd", 0.9574, 0.8176, 0.6173], ["Be", 0.2368, 0.6977, 0.937], ["Be", 0.8301, 0.1244, 0.9137], ["O", 0.7393, 0.896, 0.8446], ["O", 0.7481, 0.2196, 0.7399], ["Be", 0.1025, 0.7169, 0.5214], ["Nd", 0.2972, 0.2143, 0.9422], ["O", 0.6136, 0.923, 0.6244], ["O", 0.5016, 0.1793, 0.9575], ["O", 0.5145, 0.9003, 0.8326], ["Be", 0.1759, 0.9182, 0.7772], ["O", 0.2019, 0.5559, 0.6376], ["Nd", 0.5775, 0.205, 0.7799], ["Nd", 0.4599, 0.5467, 0.9015], ["O", 0.3179, 0.3534, 0.6268], ["Be", 0.3698, 0.8657, 0.9334], ["Be", 0.69, 0.2982, 0.8709], ["O", 0.0231, 0.4301, 0.5663], ["Be", 0.5336, 0.8277, 0.8717], ["O", 0.0634, 0.6244, 0.8544]]}, "structure_after_r2scan": {"lattice_angstrom": [[11.81, 0.0, 0.0], [0.0, 11.81, 0.0], [0.0, 0.0, 32.569]], "sites_fractional": [["In", 0.9719, 0.9989, 0.4587], ["In", 0.2599, 0.2369, 0.4411], ["In", 0.9907, 0.4979, 0.4549], ["In", 0.2625, 0.767, 0.4551], ["In", 0.4882, 0.9998, 0.4578], ["In", 0.7757, 0.2683, 0.4647], ["In", 0.4713, 0.4692, 0.4577], ["In", 0.7782, 0.7532, 0.4436], ["P", 0.1241, 0.3773, 0.4095], ["P", 0.3861, 0.1127, 0.4005], ["P", 0.1161, 0.8794, 0.413], ["P", 0.3753, 0.6236, 0.4123], ["P", 0.6246, 0.3688, 0.4149], ["P", 0.8692, 0.1345, 0.4104], ["P", 0.6226, 0.8757, 0.4106], ["P", 0.8854, 0.6162, 0.4014], ["In", 0.9987, 0.2498, 0.3632], ["In", 0.243, 0.9944, 0.3627], ["In", 0.0062, 0.7545, 0.3619], ["In", 0.25, 0.5029, 0.3633], ["In", 0.5073, 0.2533, 0.3626], ["In", 0.7474, 0.0023, 0.3644], ["In", 0.5015, 0.7497, 0.364], ["In", 0.7417, 0.4934, 0.3639], ["P", 0.125, 0.125, 0.3173], ["P", 0.375, 0.375, 0.3173], ["P", 0.125, 0.625, 0.3173], ["P", 0.375, 0.875, 0.3173], ["P", 0.625, 0.125, 0.3173], ["P", 0.875, 0.375, 0.3173], ["P", 0.625, 0.625, 0.3173], ["P", 0.875, 0.875, 0.3173], ["In", 0.0, 0.0, 0.272], ["In", 0.25, 0.25, 0.272], ["In", 0.0, 0.5, 0.272], ["In", 0.25, 0.75, 0.272], ["In", 0.5, 0.0, 0.272], ["In", 0.75, 0.25, 0.272], ["In", 0.5, 0.5, 0.272], ["In", 0.75, 0.75, 0.272], ["P", 0.125, 0.375, 0.2266], ["P", 0.375, 0.125, 0.2266], ["P", 0.125, 0.875, 0.2266], ["P", 0.375, 0.625, 0.2266], ["P", 0.625, 0.375, 0.2266], ["P", 0.875, 0.125, 0.2266], ["P", 0.625, 0.875, 0.2266], ["P", 0.875, 0.625, 0.2266], ["In", 0.0, 0.25, 0.1813], ["In", 0.25, 0.0, 0.1813], ["In", 0.0, 0.75, 0.1813], ["In", 0.25, 0.5, 0.1813], ["In", 0.5, 0.25, 0.1813], ["In", 0.75, 0.0, 0.1813], ["In", 0.5, 0.75, 0.1813], ["In", 0.75, 0.5, 0.1813], ["P", 0.125, 0.125, 0.136], ["P", 0.375, 0.375, 0.136], ["P", 0.125, 0.625, 0.136], ["P", 0.375, 0.875, 0.136], ["P", 0.625, 0.125, 0.136], ["P", 0.875, 0.375, 0.136], ["P", 0.625, 0.625, 0.136], ["P", 0.875, 0.875, 0.136], ["In", 0.0039, 0.002, 0.0898], ["In", 0.2439, 0.2523, 0.0896], ["In", 0.9994, 0.5009, 0.0902], ["In", 0.2563, 0.745, 0.0912], ["In", 0.504, 0.9972, 0.0906], ["In", 0.7492, 0.2521, 0.0886], ["In", 0.5075, 0.4933, 0.0902], ["In", 0.7523, 0.7492, 0.0895], ["P", 0.1285, 0.3884, 0.0431], ["P", 0.3703, 0.1183, 0.0476], ["P", 0.1406, 0.879, 0.0471], ["P", 0.3844, 0.6208, 0.0469], ["P", 0.6371, 0.3849, 0.0392], ["P", 0.8848, 0.1355, 0.0443], ["P", 0.6345, 0.8792, 0.043], ["P", 0.8756, 0.6223, 0.0429], ["In", 0.9878, 0.2813, 0.9979], ["In", 0.2947, 0.9621, 0.9994], ["In", 0.0129, 0.7498, 0.0057], ["In", 0.2755, 0.4936, 0.9977], ["In", 0.4891, 0.2602, 0.0071], ["In", 0.7915, 0.9812, 0.0021], ["In", 0.519, 0.7343, 0.0017], ["In", 0.7529, 0.5252, 0.9863], ["O", 0.6692, 0.5323, 0.5718], ["Nd", 0.7498, 0.483, 0.7795], ["Nd", 0.2005, 0.6904, 0.8248], ["Be", 0.9352, 0.6218, 0.8214], ["O", 0.8834, 0.3157, 0.7672], ["O", 0.6285, 0.6464, 0.9646], ["O", 0.8243, 0.6858, 0.8333], ["Be", 0.993, 0.2662, 0.6686], ["O", 0.3861, 0.8267, 0.9754], ["O", 0.0515, 0.7984, 0.7831], ["Nd", 0.5008, 0.388, 0.651], ["Nd", 0.4125, 0.8614, 0.5613], ["O", 0.4829, 0.2, 0.6347], ["Be", 0.2676, 0.3344, 0.5224], ["O", 0.0517, 0.9769, 0.6036], ["O", 0.4028, 0.6903, 0.5991], ["O", 0.2395, 0.4287, 0.5556], ["O", 0.9004, 0.0912, 0.7427], ["Nd", 0.0569, 0.4091, 0.7498], ["O", 0.6893, 0.087, 0.6538], ["Be", 0.4205, 0.2391, 0.5117], ["Be", 0.1428, 0.8883, 0.5775], ["O", 0.6993, 0.329, 0.8275], ["O", 0.3451, 0.2433, 0.5512], ["O", 0.1407, 0.2933, 0.5114], ["O", 0.5254, 0.5405, 0.5115], ["Nd", 0.73, 0.8693, 0.5349], ["O", 0.7101, 0.3133, 0.6671], ["Be", 0.5396, 0.1422, 0.6724], ["O", 0.2598, 0.8984, 0.7856], ["Nd", 0.2306, 0.1078, 0.598], ["O", 0.2005, 0.1031, 0.4786], ["Be", 0.6734, 0.6628, 0.5743], ["Be", 0.2395, 0.042, 0.7753], ["O", 0.4994, 0.1605, 0.4895], ["Be", 0.4483, 0.2771, 0.8666], ["Nd", 0.5724, 0.0592, 0.9116], ["Be", 0.8335, 0.2066, 0.7473], ["Be", 0.7409, 0.7735, 0.8058], ["Be", 0.0041, 0.0817, 0.7703], ["O", 0.9095, 0.8417, 0.8921], ["Be", 0.697, 0.2069, 0.5608], ["Nd", 0.3987, 0.4939, 0.7659], ["O", 0.8779, 0.3896, 0.9674], ["Be", 0.7673, 0.2035, 0.6436], ["O", 0.1094, 0.0149, 0.7536], ["Nd", 0.2198, 0.6589, 0.6966], ["O", 0.0027, 0.6232, 0.5009], ["O", 0.7586, 0.591, 0.7172], ["Nd", 0.3163, 0.9697, 0.8562], ["O", 0.2222, 0.0525, 0.6649], ["Nd", 0.5153, 0.7263, 0.6576], ["O", 0.5683, 0.5115, 0.8185], ["O", 0.4914, 0.0218, 0.6843], ["O", 0.2846, 0.772, 0.8982], ["O", 0.2171, 0.97, 0.5443], ["O", 0.554, 0.6861, 0.8694], ["O", 0.2166, 0.7025, 0.5108], ["Be", 0.1085, 0.0826, 0.8442], ["Nd", 0.2853, 0.214, 0.7004], ["Be", 0.6508, 0.2966, 0.7108], ["O", 0.3445, 0.4865, 0.6865], ["Be", 0.1142, 0.37, 0.5504], ["O", 0.6176, 0.4213, 0.73], ["O", 0.5939, 0.997, 0.777], ["O", 0.101, 0.2053, 0.958], ["O", 0.2836, 0.5795, 0.942], ["O", 0.5585, 0.3487, 0.8831], ["O", 0.4283, 0.1403, 0.8704], ["O", 0.2194, 0.1055, 0.8161], ["O", 0.7951, 0.9623, 0.5926], ["Nd", 0.2361, 0.6253, 0.5796], ["Be", 0.2497, 0.996, 0.5005], ["Nd", 0.9231, 0.7182, 0.7295], ["Nd", 0.8999, 0.2602, 0.8419], ["O", 0.0453, 0.5611, 0.7042], ["O", 0.936, 0.1265, 0.9077], ["O", 0.93, 0.5608, 0.7799], ["O", 0.119, 0.8278, 0.6779], ["O", 0.52, 0.6239, 0.7275], ["Be", 0.0216, 0.3578, 0.6061], ["Be", 0.5451, 0.4932, 0.5574], ["Be", 0.6924, 0.9856, 0.6226], ["O", 0.0697, 0.7713, 0.5625], ["O", 0.3446, 0.9115, 0.4829], ["Be", 0.6198, 0.5462, 0.7089], ["O", 0.5733, 0.9702, 0.5151], ["O", 0.2427, 0.85, 0.6076], ["O", 0.3464, 0.8143, 0.6819], ["O", 0.1347, 0.179, 0.8799], ["O", 0.9466, 0.4085, 0.8858], ["Be", 0.106, 0.1695, 0.5026], ["Be", 0.6053, 0.6453, 0.5131], ["O", 0.9818, 0.3912, 0.6501], ["O", 0.9095, 0.1715, 0.6543], ["O", 0.7221, 0.6654, 0.494], ["O", 0.0866, 0.2467, 0.7013], ["O", 0.8194, 0.5617, 0.9268], ["Be", 0.2618, 0.4465, 0.6523], ["O", 0.4759, 0.8881, 0.9032], ["O", 0.6358, 0.703, 0.7901], ["Nd", 0.7305, 0.9767, 0.7203], ["Be", 0.0272, 0.4676, 0.8549], ["Be", 0.8899, 0.4522, 0.9249], ["Nd", 0.7552, 0.7262, 0.8991], ["Nd", 0.0314, 0.0213, 0.6834], ["O", 0.9913, 0.0995, 0.817], ["O", 0.3492, 0.0923, 0.7528], ["Nd", 0.9211, 0.9024, 0.828], ["O", 0.585, 0.7347, 0.5484], ["O", 0.6103, 0.5538, 0.6589], ["O", 0.7264, 0.1716, 0.5145], ["Be", 0.5803, 0.638, 0.8261], ["O", 0.863, 0.4104, 0.4863], ["O", 0.0795, 0.2446, 0.5937], ["O", 0.3604, 0.3518, 0.9779], ["O", 0.254, 0.6257, 0.7623], ["Be", 0.4895, 0.137, 0.5953], ["O", 0.581, 0.1538, 0.5647], ["Be", 0.0505, 0.1807, 0.9155], ["Nd", 0.0562, 0.917, 0.926], ["O", 0.9208, 0.8824, 0.9804], ["O", 0.4604, 0.425, 0.582], ["O", 0.5992, 0.8215, 0.7172], ["Be", 0.5988, 0.7165, 0.745], ["Nd", 0.7956, 0.4911, 0.6569], ["O", 0.1115, 0.9507, 0.859], ["Nd", 0.8633, 0.5438, 0.5431], ["O", 0.3251, 0.5437, 0.8355], ["Be", 0.49, 0.9795, 0.6396], ["O", 0.2702, 0.9883, 0.9352], ["Nd", 0.4257, 0.9113, 0.7391], ["Be", 0.3415, 0.3601, 0.5829], ["Be", 0.2357, 0.8704, 0.6558], ["Nd", 0.2415, 0.2962, 0.8276], ["O", 0.8791, 0.8765, 0.6834], ["O", 0.8572, 0.8792, 0.4795], ["O", 0.7909, 0.7161, 0.5785], ["O", 0.4202, 0.0229, 0.6005], ["O", 0.9409, 0.6094, 0.6346], ["Be", 0.5958, 0.9132, 0.8135], ["O", 0.7788, 0.2389, 0.594], ["O", 0.5131, 0.2413, 0.7072], ["O", 0.7428, 0.0414, 0.9459], ["Be", 0.5702, 0.3871, 0.8333], ["O", 0.8121, 0.8377, 0.7708], ["Nd", 0.9262, 0.119, 0.5786], ["O", 0.0662, 0.3786, 0.8225], ["Be", 0.0366, 0.5288, 0.6557], ["O", 0.3396, 0.3402, 0.887], ["O", 0.1174, 0.7433, 0.9539], ["O", 0.9948, 0.1065, 0.5091], ["O", 0.7315, 0.185, 0.8868], ["O", 0.4584, 0.3172, 0.817], ["Be", 0.5912, 0.1083, 0.5199], ["O", 0.3594, 0.339, 0.4837], ["O", 0.2545, 0.3492, 0.758], ["Nd", 0.9338, 0.8042, 0.6184], ["Be", 0.2259, 0.696, 0.9333], ["Be", 0.8109, 0.1187, 0.917], ["O", 0.6994, 0.8746, 0.8402], ["O", 0.7059, 0.1975, 0.7392], ["Be", 0.0858, 0.7097, 0.5207], ["Nd", 0.2933, 0.2037, 0.9341], ["O", 0.5853, 0.8972, 0.623], ["O", 0.4788, 0.1479, 0.9589], ["O", 0.4736, 0.8698, 0.8252], ["Be", 0.1349, 0.8916, 0.7711], ["O", 0.1696, 0.5343, 0.6386], ["Nd", 0.5325, 0.1792, 0.7734], ["Nd", 0.4199, 0.5219, 0.8931], ["O", 0.2979, 0.3358, 0.6307], ["Be", 0.3665, 0.8501, 0.9283], ["Be", 0.6692, 0.2879, 0.8715], ["O", 0.0098, 0.4334, 0.5678], ["Be", 0.5065, 0.8087, 0.8661], ["O", 0.042, 0.5969, 0.8482]]}, "definitions": "The barrier for holes is the channel's valence edge less the insulator's, and that for electrons is the insulator's conduction edge less the channel's. By our own rule, the glass's valence edge passes over one filled level for every 20 anions, which in oxides usually puts it 0.2 to 0.7 eV under the highest, and with nitrogen can put it further. Its conduction edge passes over up to as many empty levels that are spread over fewer than ten atoms.", "run_times": ["r²SCAN and HSE06 on the channel's crystal in our DFT code (8 atoms): 28 s on 16 vCPUs (AMD EPYC).", "melt, quench and vibrations of the glass with PET-MAD, 6 runs (121 atoms): 1,303 to 3,117 s each on 4 vCPUs (AMD EPYC, Intel Xeon).", "r²SCAN relaxation of the glass in our DFT code, 6 runs (121 atoms): 171 to 820 s each on 16 vCPUs (AMD EPYC, Intel Xeon).", "levels of the glass in our DFT code, once with HSE06 and twice with dielectric-dependent PBE0, 6 runs (121 atoms): 179 to 429 s each on 16 vCPUs (AMD EPYC, Intel Xeon).", "melt and quench of the insulator on the channel with PET-MAD, 10 runs (265 atoms): 615 to 1,478 s each on 16 vCPUs (AMD EPYC, Intel Xeon).", "r²SCAN relaxation of the stack in our DFT code, 10 runs (265 atoms): 274 to 364 s each on 16 vCPUs (AMD EPYC, Intel Xeon)."]}